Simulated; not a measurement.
{"formula": "Cs3MoF8", "space_group": "Cmc2_1", "property": "magnetic ground state among collinear orders", "method": {"name": "r²SCAN+U (U = 2.7 eV on Mo)", "program": "dft", "known_error": "On oxides and halides with a U in our tests, it told rightly whether a magnet has a net moment or is an antiferromagnet in 158 of 184, missed measured ordered moments by 0.3 μB on average, and gave an order to 10 of 11 that really have none. Its competing phases and elements may have used any of our builds. Put on one zero, their energies agreed within 0.13 meV per atom in nine of ten, but about one magnetic run in fifty ended in another state."}, "notes": ["The moments are spins alone, and a site's is that within a sphere whose radius is about 0.4 of its atom's shortest bond. That holds only a third to three quarters of a 4d or 5d ion's spin.", "This is the lowest state found from eight collinear starts.", "The gap in r²SCAN+U may be too narrow, but a U on Mo or W can also open a gap in a crystal that is really a metal.", "A U can give moments to a compound with one d electron that really has none, as it does the metal SrVO₃, and VO₂, whose ions really pair.", "With a U, an order of the d orbitals can distort a crystal far more than it really does."], "caution": "Some of these results are doubtful; see the notes after them.", "values": {"magnetic_order": "ferromagnetic", "kind_of_order_is_decided_in_this_method": false, "net_moment_μB_per_formula_unit": 1.0, "magnetisation_T": 0.049, "site_moments_μB": {"Mo": 0.57}}, "structure": {"cell": {"a": 9.05, "b": 15.304, "c": 6.938}, "sites": [["Cs", "4a", 0, 0.1611, 0], ["Cs", "8b", 0.2351, 0.0793, 0.495], ["Mo", "4a", 0, 0.3374, 0.5022], ["F", "4a", 0, 0.0012, 0.7432], ["F", "4a", 0, 0.2134, 0.4277], ["F", "4a", 0, 0.3422, 0.2234], ["F", "4a", 0, 0.439, 0.6687], ["F", "8b", 0.136, 0.2867, 0.6881], ["F", "8b", 0.1885, 0.3899, 0.4265]], "relaxed_in": "r²SCAN+U (U = 2.7 eV on Mo)", "starting_structure": "a guess, made by putting other elements into another crystal's structure, and relaxing or resizing it with learned potentials"}, "ground_state": {"method": "r²SCAN+U", "program": "dft", "energy_above_hull_meV_per_atom": 0}, "notes_on_the_results": {"notes": ["The lowest orders that were compared lie within 1 meV per magnetic atom of each other, so in this method the crystal would order only below about 10 K, if at all, unless other pairs of spins couple more strongly.", "The crystal's relaxation began in space group P6_3mc with 24 atoms in the primitive cell, and didn't keep that symmetry.", "Learned potentials relaxed some other structures of this formula and put them higher, and DFT didn't calculate them, so one may still be lower.", "The magnetic order is undecided, since the lowest states are too close to rank with confidence. One of them has opposed spins and no net moment, and the values are for another.", "The electrons with a U may settle in several states, and this is the lowest that a search found in this cell. The orbitals with a U have less symmetry than the starting structure, and the atoms were free to follow. A run that starts from free atoms' orbitals, with high parallel spins, ends instead in a metal. That lies 32 meV per atom above the lowest state that a search of the orbitals finds, with both on a starting guess that a learned potential had relaxed and DFT hadn't."]}}